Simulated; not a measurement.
{"formula": "YInSe2", "space_group": "R3m", "property": "infrared spectrum", "method": {"name": "r²SCAN+rVV10, from the harmonic vibrations at Γ and the Born charges, with the response to a field in r²SCAN", "program": "dft", "known_error": "In our tests of r²SCAN on 200 measured infrared and Raman lines of 41 crystals, half of the frequencies were within 1.6% and nine in ten within 7%, soft ones worst, but no intensity was compared with a measurement."}, "notes": ["By symmetry, the optical modes are 3A1 + 3E, seen in both Raman and infrared spectra.", "Only a few kinds of bond are examined in naming a mode's motion, so it may also stretch others.", "The lines are at their harmonic, transverse frequencies. Stability away from Γ wasn't calculated. Intensities are areas, averaged over directions and for a mole of the formula as it's written. A relative one has the largest as 100. Brackets give the direction of the field that is absorbed. Only the main shares of the kinetic energy are given."], "caution": "The crystal's structure or ground state is in some doubt; see the notes after the results.", "structure": {"cell": {"a": 4.089, "c": 23.401}, "sites": [["Y", "3a", 0, 0, 0], ["In", "3a", 0, 0, 0.1694], ["Se", "3a", 0, 0, 0.4019], ["Se", "3a", 0, 0, 0.5967]], "relaxed_in": "r²SCAN+rVV10", "starting_structure": "a calculated one from the Alexandria database"}, "values": {"infrared_active_lines": 6, "strongest_line_cm-1": 149, "its_intensity_km_per_mol": 798, "total_intensity_km_per_mol": 1433, "highest_polar_longitudinal_frequency_cm-1": 232, "lines": [{"frequency_cm-1": 43, "symmetry": "E (⊥ c)", "relative_intensity": 8, "raman_active": true, "kinetic_energy": "In 68%, Se 18%"}, {"frequency_cm-1": 60, "symmetry": "A1 (∥ c)", "relative_intensity": 44, "raman_active": true, "kinetic_energy": "In 61%, Se 39%"}, {"frequency_cm-1": 125, "symmetry": "E (⊥ c)", "relative_intensity": 1, "raman_active": true, "kinetic_energy": "Se 100%"}, {"frequency_cm-1": 149, "symmetry": "E (⊥ c)", "relative_intensity": 100, "raman_active": true, "kinetic_energy": "Y 61%, Se 39%", "motion": "stretches Y–Se"}, {"frequency_cm-1": 163, "symmetry": "A1 (∥ c)", "relative_intensity": 0, "raman_active": true, "kinetic_energy": "Se 100%"}, {"frequency_cm-1": 201, "symmetry": "A1 (∥ c)", "relative_intensity": 26, "raman_active": true, "kinetic_energy": "Y 75%, Se 18%", "motion": "stretches Y–Se"}]}, "ground_state": {"method": "r²SCAN+rVV10", "program": "dft", "energy_above_hull_meV_per_atom": 54, "magnetic_order": "none"}, "notes_on_the_results": {"notes": ["The Born charges, as means over directions and each element's atoms, are 3.89 for Y, 2.47 for In and −3.18 for Se. A line's dipole needn't follow from the mean Born charges, since their principal values run from 1.84 to 3.72 for In.", "The remaining notes are on the crystal's structure and ground state.", "Another structure of this formula, one built by analogy with a form of TlYSe₂, in space group R-3m, lies 20 meV per atom below the crystal.", "At its size, the gap in r²SCAN+rVV10 is typically 20 to 40% too narrow, by our tests, and can be under half the real one."]}, "run_times": {"this_property": ["r²SCAN+rVV10 finite-difference Γ-point phonons with their ground state (4 atoms, 196 k-points): 19 s on 16 vCPUs (Intel Xeon).", "r²SCAN DFPT permittivity and Born charges with their ground state (4 atoms, 196 k-points, further k-points of its own for the field's response): 78 s on 4 vCPUs (Intel Xeon).", "Together these used 10 vCPU-minutes."]}}